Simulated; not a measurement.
{"formula": "Cs2PtCl4", "space_group": "P4/mmm", "property": "band gap under pressure", "method": {"name": "r²SCAN+rVV10, from cells of slightly less and more volume with the shape and atoms relaxed, at 0 K", "program": "dft", "known_error": "In our tests of r²SCAN on nine mostly stiff crystals without moments, the gap's dE/d ln V was on average 1.0 eV from the measured one and its dE/dP 7 meV per GPa, though a soft crystal's error per GPa can be many times that."}, "notes": ["The slopes leave out spin–orbit coupling, which can change them.", "The remaining notes are on the crystal's structure and ground state.", "In our tests on compounds of Rh, Ir, Pd, Pt or Au with oxygen or a halogen, the gap in r²SCAN+rVV10 was typically 30 to 50% narrower than HSE06's, which may itself be too wide.", "With spin–orbit coupling a gap in r²SCAN+rVV10 is usually too narrow, so it needn't be nearer the real one than the gap without."], "caution": "Some of these results are doubtful; see the notes after them.", "structure": {"cell": {"a": 7.274, "c": 4.703}, "sites": [["Cs", "2e", 0, 0.5, 0.5], ["Pt", "1a", 0, 0, 0], ["Cl", "4j", 0.2251, 0.2251, 0]], "relaxed_in": "r²SCAN+rVV10", "starting_structure": "a calculated one from the Materials Project"}, "values": {"gap_slope_with_pressure_meV_per_GPa": -37.4, "gap_slope_with_log_volume_eV": 0.48, "least_direct_gap_slope_with_log_volume_eV": 0.48, "hydrostatic_bulk_modulus_GPa": 12.7}, "ground_state": {"method": "r²SCAN+rVV10", "program": "dft", "energy_above_hull_meV_per_atom": 45, "band_gap_eV": 2.35, "band_gap_with_spin_orbit_eV": 2.05, "magnetic_order": "none"}, "notes_on_the_results": {"notes": ["With 2% less and more volume (steps of 0.02 in ln V), and the shape and atoms relaxed, the pressure changes by +0.26 and −0.24 GPa, which is a bulk modulus of 12.7 GPa. Each 1% of volume changes a by 0.47% and c by 0.07%.", "The r²SCAN+rVV10 gap changes by −10 meV when squeezed and by +9 meV when stretched, so dE/d ln V is 0.48 eV and dE/dP is −37.4 meV per GPa.", "The gap stays direct, so the least direct gap has nearly the same slope.", "A slope of under 1 eV in the volume is within the method's error, so even its sign is unsure.", "The remaining notes are on the crystal's structure and ground state.", "The crystal's relaxation began in space group Cmcm with 14 atoms in the primitive cell, and ended within 0.03 Å of the higher symmetry of space group P4/mmm."]}, "run_times": {"this_property": ["r²SCAN+rVV10 relaxation in a fixed cell, 7 runs (7 atoms, 144 k-points): from 6 s (1 step) to 11 s (3 steps) on 16 vCPUs (AMD EPYC), summing to 56 s.", "r²SCAN+rVV10 single point with band energies, 3 runs (7 atoms, bands at 31 k-points): from 10 s to 11 s (both of those: 48 k-points) on 4 vCPUs (AMD EPYC), summing to 31 s.", "Together these used 17 vCPU-minutes."]}}